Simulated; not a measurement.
{"formula": "Rb3K2AuSb2", "space_group": "R-3m", "property": "spin–orbit splittings at the band edges", "method": {"name": "r²SCAN with spin–orbit coupling", "program": "dft", "known_error": "In our tests on 11 semiconductors with no atom heavier than tellurium, r²SCAN's split-off energies were typically 5% under the measured ones (in Carrier and Wei, arXiv:cond-mat/0403409), while its gaps are usually too narrow, and its spin splittings have had only one test against measurement (Sakano et al., arXiv:1205.3005)."}, "notes": ["The bands, and so the gap, were made self-consistent with spin–orbit coupling, with no atom moved.", "The crystal has an inversion, which with time reversal keeps every level twofold, so no band's spins are split.", "Coordinates of k are in the reciprocal axes of the conventional cell.", "The remaining notes are on the crystal's structure and ground state.", "The gap in r²SCAN+rVV10 is typically 20 to 30% too narrow, by our tests.", "With spin–orbit coupling a gap in r²SCAN+rVV10 is usually too narrow, so it needn't be nearer the real one than the gap without."], "structure": {"cell": {"a": 6.016, "c": 28.842}, "sites": [["Rb", "3a", 0, 0, 0], ["Rb", "6c", 0, 0, 0.1362], ["K", "6c", 0, 0, 0.2841], ["Au", "3b", 0, 0, 0.5], ["Sb", "6c", 0, 0, 0.408]], "relaxed_in": "r²SCAN+rVV10", "starting_structure": "a calculated one from the Open Quantum Materials Database"}, "values": {"r²SCAN_gap_without_the_coupling_eV": 1.45, "r²SCAN_gap_with_the_coupling_eV": 1.28, "valence_top_at": "zone-boundary point k = (0, 0, 1.5)", "conduction_bottom_at": "Γ", "valence_spin_splitting_meV": 0, "valence_spin_splitting_coefficient_α_eV_Å": 0, "conduction_spin_splitting_meV": 0, "conduction_spin_splitting_coefficient_α_eV_Å": 0}, "ground_state": {"method": "r²SCAN+rVV10", "program": "dft", "energy_above_hull_meV_per_atom": 0, "magnetic_order": "none"}, "notes_on_the_results": {"notes": ["Without the coupling, neither edge is a threefold level that lies clear of the other bands, so no split-off energy is given."]}, "run_times": {"this_property": ["r²SCAN single point, 2 runs (8 atoms): 7 s (32 k-points) and 14 s (196 k-points) on 4 vCPUs (AMD EPYC).", "r²SCAN single point with band energies, 2 runs (8 atoms, 32 k-points): 7 s (bands at 6 k-points) and 12 s (bands at 39 k-points) on 4 vCPUs (AMD EPYC).", "r²SCAN+SOC single point with band energies (8 atoms, 32 k-points, with a search for the band edges over many further k-points): 10 s on 16 vCPUs (Intel Xeon).", "Together these used 5.3 vCPU-minutes."]}}